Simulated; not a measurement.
{"formula": "Ba4InSn", "space_group": "C2/c", "property": "Mössbauer parameters", "of": {"nucleus": "119Sn"}, "method": {"name": "r²SCAN", "program": "dft", "known_error": "In our tests its isomer shifts missed 27 measured ones by 0.12 mm/s on average, and its splittings were typically a quarter off, and too large for tin(II)."}, "notes": ["The parameters are for atoms at rest. Velocities are for the γ ray of 23.87 keV. The splitting has the sign of eQVzz, for the excited level's tabulated quadrupole moment Q of −132 mb (Stone, IAEA, INDC(NDS)-0833, 2021).", "The isomer shift is against CaSnO₃ or SnO₂, from the density at the nucleus by a straight line that is fitted to the measured shifts of 27 sites. How well it ranks similar crystals hasn't been tested.", "Spin–orbit coupling is left out, which can move the gradients at and beside In and Sn. In our tests it moved some heavy elements' by next to nothing, and Bi's in Bi₂Se₃ by over half."], "structure": {"cell": {"a": 11.178, "b": 15.981, "c": 7.879, "beta": 122.09}, "sites": [["Ba", "8f", 0.1268, 0.1768, 0.0785], ["Ba", "8f", 0.1936, 0.4475, 0.258], ["In", "4e", 0, 0.0096, 0.25], ["Sn", "4e", 0, 0.638, 0.25]], "relaxed_in": "r²SCAN", "starting_structure": "a calculated one from the Alexandria database"}, "values": {"sites": {"Sn": {"isomer_shift_mm_per_s": 1.97, "quadrupole_splitting_mm_per_s": -1.09, "Vzz_1e21_V_per_m2": 13.1, "asymmetry": 0.24, "Vzz_axis": "at 56° to its shortest bond (to Ba)"}}}, "ground_state": {"method": "r²SCAN", "program": "dft", "energy_above_hull_meV_per_atom": 83, "magnetic_order": "none"}, "notes_on_the_results": {"notes": ["By Löwdin's projections, Sn's valence shell holds 1.44 s and 3.31 p electrons, of which the p orbital along the axis of Vzz holds 1.04 electrons, and the two across it 1.13 each on average. These counts move charge from anions to cations, so they compare only between sites with like neighbours, and to about 0.03 electron. In our tests an imbalance of under 0.2 electron followed the gradient poorly. In a few test crystals an s electron was worth about +3.6 mm/s of shift, and a p electron −0.4."]}, "run_times": {"this_property": ["r²SCAN single point with electric field gradients, 2 runs (12 atoms): 15 s (175 k-points) and 25 s (320 k-points) on 16 vCPUs (AMD EPYC).", "r²SCAN single point (12 atoms, 150 k-points): 26 s on 16 vCPUs (AMD EPYC).", "Together these used 18 vCPU-minutes."]}}